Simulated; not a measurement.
{"formula": "Rb3Tl3CaBr8", "space_group": "R-3m", "property": "electric field gradients and quadrupole couplings", "method": {"name": "r²SCAN+rVV10", "program": "dft", "known_error": "In our tests on 74 crystals, 83 quadrupole couplings of various elements lay typically 10% from the measured ones, and within 25% four times in five, though small ones can be far off."}, "notes": ["The gradients are for atoms at rest. Vzz is the tensor's principal value of largest size. A coupling is the size of eQVzz/h, for the isotope's tabulated quadrupole moment Q (Stone, IAEA, INDC(NDS)-0833, 2021). A site's number counts its element's sites in the structure's order.", "Spin–orbit coupling is left out, which can move the gradients at and beside Tl. In our tests it moved some heavy elements' by next to nothing, and Bi's in Bi₂Se₃ by over half.", "We haven't compared a gradient at Tl with measurement, so the known error doesn't cover it.", "The remaining notes are on the crystal's structure and ground state.", "Without spin–orbit coupling, the gap in r²SCAN+rVV10 of a halide of Tl or Pb is typically about 10% too narrow.", "With spin–orbit coupling a gap in r²SCAN+rVV10 is usually too narrow, so it needn't be nearer the real one than the gap without."], "caution": "Some of these results are doubtful; see the notes after them.", "values": {"sites": {"Rb": {"Vzz_1e21_V_per_m2": 2.22, "asymmetry": 0.98, "isotope": "87Rb", "quadrupole_coupling_size_MHz": 7.16, "highest_NQR_line_MHz": 4.12}, "Tl": {"Vzz_1e21_V_per_m2": 4.76, "asymmetry": 0.55}, "Ca": {"Vzz_1e21_V_per_m2": 0.097, "asymmetry": 0.0, "isotope": "43Ca", "quadrupole_coupling_size_MHz": 0.095, "highest_NQR_line_MHz": 0.02}, "Br1": {"Vzz_1e21_V_per_m2": 0.97, "asymmetry": 0.0, "Vzz_axis": "along c", "isotope": "79Br", "quadrupole_coupling_size_MHz": 7.21, "highest_NQR_line_MHz": 3.61}, "Br2": {"Vzz_1e21_V_per_m2": 1.51, "asymmetry": 0.31, "Vzz_axis": "at 27° to its shortest bond (to Ca)", "isotope": "79Br", "quadrupole_coupling_size_MHz": 11.2, "highest_NQR_line_MHz": 5.71}}}, "structure": {"cell": {"a": 9.351, "c": 23.571}, "sites": [["Rb", "9d", 0.5, 0, 0.5], ["Tl", "9e", 0.5, 0, 0], ["Ca", "3a", 0, 0, 0], ["Br", "6c", 0, 0, 0.2522], ["Br", "18h", 0.1471, 0.8529, 0.0712]], "relaxed_in": "r²SCAN+rVV10", "starting_structure": "a calculated one from the Alexandria database"}, "ground_state": {"method": "r²SCAN+rVV10", "program": "dft", "energy_above_hull_meV_per_atom": 41, "magnetic_order": "none"}, "notes_on_the_results": {"notes": ["By Löwdin's projections, Br1's p orbital along the axis of Vzz holds 1.86 electrons, and the two across it 1.86 each on average; Br2's p orbital along the axis of Vzz holds 1.85 electrons, and the two across it 1.86 each on average. These counts move charge from anions to cations, so they compare only between sites with like neighbours, and to about 0.03 electron. In our tests an imbalance of under 0.2 electron followed the gradient poorly.", "Where the asymmetry is near 1, Vzz's sign and axis say little."]}, "run_times": {"this_property": ["r²SCAN+rVV10 single point with electric field gradients (15 atoms, 4×4×4 k-mesh): 55 s on 4 vCPUs (Intel Xeon).", "r²SCAN+rVV10 single point (15 atoms, 4×4×4 k-mesh): 81 s on 4 vCPUs (Intel Xeon).", "Together these used 9.1 vCPU-minutes."]}}